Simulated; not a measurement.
{"formula": "CoFeF5", "space_group": "Immm", "property": "a calculation that gave no result", "of": {"calculation": "a slab", "settings": {"faces": 3, "most_electrons": 3000, "hybrid_electrons": 1650, "states": true, "thickness": 12, "hybrid": true}, "face": "(1 2 1)"}, "method": {"name": "a slab, for the crystal as relaxed in r²SCAN+U (U = 2.3 eV on Co and 2.5 eV on Fe)", "program": "dft"}, "notes": ["The remaining notes are on the crystal's structure and ground state.", "In our tests on five chlorides and bromides, the gap in r²SCAN with a U was up to 1.5 eV too narrow. We have tested no fluoride, whose gap may be several eV too narrow.", "r²SCAN+U can choose the wrong magnetic order, or give one to a crystal that really has none."], "caution": "The crystal's structure or ground state is in some doubt; see the notes after the results.", "structure": {"cell": {"a": 3.742, "b": 6.35, "c": 7.683}, "sites": [["Co", "2a", 0, 0, 0], ["Fe", "2c", 0.5, 0.5, 0], ["F", "2d", 0.5, 0, 0.5], ["F", "4h", 0, 0.3074, 0.5], ["F", "4i", 0, 0, 0.2495]], "relaxed_in": "r²SCAN+U (U = 2.3 eV on Co and 2.5 eV on Fe)", "starting_structure": "a calculated one from the Alexandria database"}, "ground_state": {"method": "r²SCAN+U", "program": "dft", "energy_above_hull_meV_per_atom": 76, "magnetic_order": "antiferromagnetic"}, "notes_on_the_results": {"notes": ["The slab of (1 2 1) gave no values. A run needed more time or memory than it was given.", "The remaining notes are on the crystal's structure and ground state.", "In its magnetic order, a distortion strains the crystal by up to 1.5% and shifts atoms by up to 0.06 Å, which is averaged out in the structure that is given."]}, "run_times": {"this_calculation": ["The learned potential PET-OMat, first guess at the structure, which DFT may not use (14 atoms): 11 s on 4 vCPUs (Intel Xeon).", "The learned potential PET-OMat, screening and relaxations of candidate slabs, 5 runs: from 12 s (at most 96 atoms) to 8.7 min (at most 96 atoms, 12 faces) on 16 vCPUs, summing to 17 min.", "r²SCAN+U single point, 8 runs (spin-polarised): from 13 s (14 atoms, 72 k-points) to 33 min (112 atoms, 30 k-points, cell with vacuum) on 16 vCPUs, summing to 69 min.", "r²SCAN+U single point, 2 runs (14 atoms, spin-polarised): 30 s (66 k-points) and 30 s (63 k-points) on 4 vCPUs.", "r²SCAN+U single point, 2 runs (168 atoms, 30 k-points, spin-polarised, cell with vacuum): 39 min to 3.4 h each on 32 vCPUs (Intel Xeon).", "r²SCAN+U single point, unfinished (112 atoms, 48 k-points, spin-polarised, cell with vacuum): 73 min on 32 vCPUs (Intel Xeon).", "r²SCAN+U relaxation in a fixed cell, 7 runs (spin-polarised): from 26 s (14 atoms, 72 k-points, 7 steps) to 43 min (112 atoms, 4 k-points, cell with vacuum, 20 steps) on 16 vCPUs, summing to 99 min.", "r²SCAN+U relaxation in a fixed cell (168 atoms, 12 k-points, spin-polarised, cell with vacuum, 10 steps): 76 min on 32 vCPUs (Intel Xeon).", "r²SCAN+U single point with band energies (70 atoms, 9 k-points, bands at 20 k-points, spin-polarised, cell with vacuum): 4.4 min on 16 vCPUs (Intel Xeon).", "r²SCAN+U single point with band energies (168 atoms, 30 k-points, bands at 14 k-points, spin-polarised, cell with vacuum): 49 min on 32 vCPUs (Intel Xeon).", "r²SCAN+U single point with band energies (14 atoms, 45 k-points, bands at 1 k-point, spin-polarised): 12 s on 4 vCPUs (Intel Xeon).", "r²SCAN+U single point, with its SCF unconverged, 2 runs (168 atoms, 4 k-points, spin-polarised, cell with vacuum): 59 min to 1.8 h each on 32 vCPUs (Intel Xeon).", "r²SCAN+U single point, out of memory (168 atoms, 4 k-points, spin-polarised, cell with vacuum): 27 s on 32 vCPUs (Intel Xeon).", "HSE06 single point with band energies (14 atoms, 45 k-points, bands at 4 k-points, spin-polarised): 29 s on 16 vCPUs (AMD EPYC).", "HSE06 single point, with its SCF unconverged (112 atoms, 4 k-points, spin-polarised, cell with vacuum): 2.2 h on 32 vCPUs (Intel Xeon).", "HSE06 single point, out of memory (112 atoms, 4 k-points, spin-polarised, cell with vacuum): 2.7 min on 16 vCPUs (Intel Xeon).", "Together these used 443 vCPU-hours."]}}